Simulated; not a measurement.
{"conductor": "Co (fcc)", "space_group": "Fm-3m (225)", "shape": "a free-standing (100) film", "atoms_in_the_bare_cut's_repeat": "Co3", "nominal_thickness_nm_at_PBEsol's_lattice": 0.52, "series": ["The (100) films of Co (fcc)"], "about": "The ballistic conductance counts the channels that are open along the current, with the atoms at rest. It's the most that this perfect periodic structure could pass, with ideal contacts, and isn't a resistivity: a real line conducts far less once it's longer than a mean free path, and roughness can scatter its surface's states most.", "method": "Plane-wave PAW DFT in VASP, in PBEsol, r²SCAN and RPBE, at 450 eV, with the datasets Co, about 15 Å of vacuum and no dipole correction. The structure is PBEsol's, and in r²SCAN and RPBE it's scaled evenly to that method's own bulk volume, without being relaxed again. The self-consistent run, which gives the work function, has a Gaussian smearing of 0.06 eV, and k-points that span 60 Å or more. In its fixed potential we took the bands and their slopes at 1670 k-points in PBEsol, on a mesh that is 3 times as fine near the Fermi level. Our own script then continued each level linearly across its cell of that mesh, found the chemical potential at 300 K, and averaged the number of open channels over the electrons' energies. The bulk's values are calculated likewise, along the same direction. The nominal thickness is that of a layer that holds the conductor's atoms at the bulk's mean volume for an atom. The excess energy is at 0 K, over as much of the bulk crystal as its atoms make. 1 fΩ m² is 10⁻¹⁵ Ω m², and one quantum is 77.5 µS.", "structure_found_by": "It's a flat cut through the crystal. It keeps PBEsol's bulk lattice along its plane, in the shortest repeat. PBEsol relaxed all its atoms, both as cut and from a shaken start with no symmetry. The shaken one ended no lower, to within 4 meV, so PBEsol then relaxed the other. Longer repeats and other packings weren't searched, so it needn't be the lowest form, and a real film might reconstruct or break up. PBEsol's relaxation has 0.1 eV of smearing, and k-points that span 40 Å or more. With those it also tried a start with parallel moments and one with mixed signs. As in the bulk, it was relaxed with moments, and the lowest state was kept. The other methods start from its moments. Each method's final run also started from larger moments, whose state is taken, with no further relaxation, if it's over 3 meV lower. Another magnetic order may be lower still.", "tests": "Our sums gave free electrons' exact conductance within 1% in one, two and three dimensions, but they can miscount at a node or a small gap, usually upwards, unless the mesh there is very fine. Several metals' bulk conductances are within about 1% of those that a second code, our DFT code, gave by another method, and CoSi's and CuAl2's within 3%. A finer mesh moved most tested bulks' by at most about 1%. In seven films, of Cu, Ru, Mo, NiAl, MoP, CoSi and NbAs, a cutoff of 600 eV, 5 Å more vacuum, denser k-points or a finer mesh for the bands moved r²SCAN's conductance by at most 1.1%, its excess energy by 0.4% and its work function by 0.03 eV (0.7%). ", "lab_check": "The conductance hasn't been checked against measurements. The work functions missed our check, on 24 clean faces of ten elements, in films of 1.5 nm or more, against Derry, Kern and Worth's recommended values (as arXiv:1902.07811 quotes them). On average r²SCAN's were 0.28 eV (5.9%) off, PBEsol's 0.20 eV (4.2%) and RPBE's 0.41 eV (8.7%), mostly too low, where our mark was 5%. Their changes between faces were 38 to 43% off, against a mark of 35%, though about 89% had the right sign.", "results": {"PBEsol": {"ballistic_conductance_along": {"[011]": {"in_quanta_of_2e2_over_h_per_nm_of_width": 12.7, "per_area_of_the_cross_section_per_fOhm_m2": 1.89, "the_bulk's_per_fOhm_m2": 1.66, "over_the_bulk's": 1.14, "quanta_with_the_chemical_potential_shifted_by_eV": {"-0.2": 10.9, "-0.1": 11.9, "+0.1": 13.7, "+0.2": 13.4}, "percent_in_the_up_spin": 33, "conductivity_over_the_bulk's_if_all_states_had_one_lifetime": 1.15}, "[001]": {"in_quanta_of_2e2_over_h_per_nm_of_width": 12.4, "per_area_of_the_cross_section_per_fOhm_m2": 1.85, "the_bulk's_per_fOhm_m2": 1.74, "over_the_bulk's": 1.06, "quanta_with_the_chemical_potential_shifted_by_eV": {"-0.2": 11.0, "-0.1": 11.7, "+0.1": 13.4, "+0.2": 13.5}, "percent_in_the_up_spin": 31, "conductivity_over_the_bulk's_if_all_states_had_one_lifetime": 1.15}}, "density_of_states_at_the_chemical_potential_per_eV_and_atom_of_the_conductor": 1.58, "the_bulk's_density_of_states": 1.17, "work_function_eV": 4.86, "excess_energy_eV_per_atom": 0.747, "excess_energy_per_nominal_surface_J_m2": 2.99, "moments_in_the_atoms'_spheres_muB": {"least": 1.59, "most": 1.84, "sum": 5.27}}, "r²SCAN": {"lengths_scaled_by": 1.0144, "ballistic_conductance_along": {"[011]": {"in_quanta_of_2e2_over_h_per_nm_of_width": 7.97, "per_area_of_the_cross_section_per_fOhm_m2": 1.17, "the_bulk's_per_fOhm_m2": 1.3, "over_the_bulk's": 0.902, "quanta_with_the_chemical_potential_shifted_by_eV": {"-0.2": 8.56, "-0.1": 7.94, "+0.1": 8.09, "+0.2": 8.25}, "percent_in_the_up_spin": 56, "conductivity_over_the_bulk's_if_all_states_had_one_lifetime": 1.01}, "[001]": {"in_quanta_of_2e2_over_h_per_nm_of_width": 7.86, "per_area_of_the_cross_section_per_fOhm_m2": 1.16, "the_bulk's_per_fOhm_m2": 1.26, "over_the_bulk's": 0.918, "quanta_with_the_chemical_potential_shifted_by_eV": {"-0.2": 8.33, "-0.1": 7.77, "+0.1": 7.94, "+0.2": 7.97}, "percent_in_the_up_spin": 53, "conductivity_over_the_bulk's_if_all_states_had_one_lifetime": 1.01}}, "density_of_states_at_the_chemical_potential_per_eV_and_atom_of_the_conductor": 0.735, "the_bulk's_density_of_states": 0.623, "work_function_eV": 4.37, "excess_energy_eV_per_atom": 0.631, "excess_energy_per_nominal_surface_J_m2": 2.46, "moments_in_the_atoms'_spheres_muB": {"least": 1.79, "most": 1.99, "sum": 5.77}}, "RPBE": {"lengths_scaled_by": 1.0254, "ballistic_conductance_along": {"[011]": {"in_quanta_of_2e2_over_h_per_nm_of_width": 11.2, "per_area_of_the_cross_section_per_fOhm_m2": 1.63, "the_bulk's_per_fOhm_m2": 1.59, "over_the_bulk's": 1.02, "quanta_with_the_chemical_potential_shifted_by_eV": {"-0.2": 10.1, "-0.1": 10.3, "+0.1": 12.2, "+0.2": 11.3}, "percent_in_the_up_spin": 37, "conductivity_over_the_bulk's_if_all_states_had_one_lifetime": 1.1}, "[001]": {"in_quanta_of_2e2_over_h_per_nm_of_width": 10.9, "per_area_of_the_cross_section_per_fOhm_m2": 1.58, "the_bulk's_per_fOhm_m2": 1.64, "over_the_bulk's": 0.961, "quanta_with_the_chemical_potential_shifted_by_eV": {"-0.2": 9.81, "-0.1": 10.0, "+0.1": 11.9, "+0.2": 11.4}, "percent_in_the_up_spin": 36, "conductivity_over_the_bulk's_if_all_states_had_one_lifetime": 1.1}}, "density_of_states_at_the_chemical_potential_per_eV_and_atom_of_the_conductor": 1.76, "the_bulk's_density_of_states": 1.24, "work_function_eV": 4.43, "excess_energy_eV_per_atom": 0.589, "excess_energy_per_nominal_surface_J_m2": 2.25, "moments_in_the_atoms'_spheres_muB": {"least": 1.68, "most": 1.9, "sum": 5.48}}}, "agreement_on_the_conductance_per_area": {"[011]": {"range_across_methods_as_percent_of_their_mean": 46, "it_is": "above the bulk's in some methods, and below it in others"}, "[001]": {"range_across_methods_as_percent_of_their_mean": 45, "it_is": "above the bulk's in some methods, and below it in others"}}, "inside_the_film": {"about": "In PBEsol. The shares of the conductance along [011] weigh each state by its projections on the atoms' spheres, which favour d orbitals.", "layers": 3, "spacings_of_the_top_layers_in_the_bulk_and_here_A": [[1.731, 1.692], [1.731, 1.692]], "percent_of_the_conductance_by_layer_from_the_top": [["Co", 35.7], ["Co", 28.6], ["Co", 35.7]]}, "structure_in_PBEsol": {"repeat_A": [[2.4482, 0.0, 0.0], [0.0, 2.4482, 0.0]], "currents'_directions": {"[011]": [1.0, 0.0, 0.0], "[001]": [0.707, 0.707, 0.0]}, "atoms_A": [["Co", 0.0, 0.0, 7.558], ["Co", 1.224, 1.224, 9.25], ["Co", 0.0, 0.0, 10.942]], "their_moments_muB": [1.84, 1.6, 1.84]}, "run_times": ["PBEsol relaxation of a bulk crystal, in VASP, 2 runs (1 atoms): 10 to 25 s each on 16 vCPUs (AMD EPYC).", "PBEsol bands of a bulk crystal, in VASP (1 atoms): 62 s on 16 vCPUs (AMD EPYC).", "r²SCAN relaxation of a bulk crystal, in VASP, 2 runs (1 atoms): 33 to 88 s each on 16 vCPUs (AMD EPYC, Intel Xeon).", "r²SCAN bands of a bulk crystal, in VASP (1 atoms): 615 s on 16 vCPUs (Intel Xeon).", "RPBE relaxation of a bulk crystal, in VASP, 2 runs (1 atoms): 8 to 26 s each on 16 vCPUs (AMD EPYC, Intel Xeon).", "RPBE bands of a bulk crystal, in VASP (1 atoms): 93 s on 16 vCPUs (AMD EPYC).", "PBEsol relaxation of a film, in VASP, 3 runs (3 atoms): 38 to 198 s each on 16 vCPUs (AMD EPYC, Intel Xeon).", "PBEsol single point of a film, in VASP, 3 runs (3 atoms): 57 to 109 s each on 16 vCPUs (AMD EPYC).", "PBEsol bands of a film, in VASP (3 atoms): 728 s on 16 vCPUs (AMD EPYC).", "PBEsol single point of a bulk crystal, in VASP (1 atoms): 51 s on 16 vCPUs (AMD EPYC).", "r²SCAN bands of a film, in VASP (3 atoms): 3,022 s on 16 vCPUs (Intel Xeon).", "r²SCAN single point of a film, in VASP (3 atoms): 176 s on 16 vCPUs (Intel Xeon).", "r²SCAN single point of a bulk crystal, in VASP (1 atoms): 177 s on 16 vCPUs (AMD EPYC).", "RPBE bands of a film, in VASP (3 atoms): 502 s on 16 vCPUs (AMD EPYC).", "RPBE single point of a film, in VASP (3 atoms): 53 s on 16 vCPUs (AMD EPYC).", "RPBE single point of a bulk crystal, in VASP (1 atoms): 46 s on 16 vCPUs (AMD EPYC)."]}